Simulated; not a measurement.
{"formula": "Ba2YInSe5", "space_group": "Cmc2_1", "property": "an insulator's gap by self-consistent GW, with excitons in the screening", "method": {"name": "QSGW with the vertex, starting from the crystal as relaxed in r²SCAN+rVV10", "program": "VASP 6.6.1; our DFT code", "as_run": ["QSGW with the vertex, by VASP on top of our DFT code's G₀W₀, on the structure that r²SCAN+rVV10 relaxed in our DFT code, without spin–orbit coupling or phonons. Starting from HSE06, the levels and orbitals are iterated in both G and the screening, first plainly and then with the attraction between electrons and holes in the screening."], "by_quantity": ["band gap, least direct gap: QSGW with the vertex"], "in_general": "Quasiparticle self-consistent GW, with a vertex that adds the attraction between electrons and holes to its screening, and so removes most of plain QSGW's excess. A like method missed measured gaps by 0.3 eV on average over 101 crystals (Großmann and colleagues, 2025). Spin–orbit coupling and phonons, which both narrow gaps, are left out. Our DFT code calculates the first step and VASP the further cycles. Our own scripts extrapolate the first step in plane waves and k-points, add the cycles' change, corrected for their coarse mesh, and interpolate onto denser bands.", "caveats": ["The vertex's step is from 3 k-points, with 68 filled bands and 49 empty ones. The numerical error is about ±0.23 eV, its largest part from the vertex's bands and cycles."]}, "notes": ["QSGW with the vertex, by VASP on top of our DFT code's G₀W₀, on the structure that r²SCAN+rVV10 relaxed in our DFT code, without spin–orbit coupling or phonons. Starting from HSE06, the levels and orbitals are iterated in both G and the screening, first plainly and then with the attraction between electrons and holes in the screening.", "The attraction between electrons and holes makes the electrons screen more strongly, and that is what narrows the gap."], "structure": {"cell": {"a": 4.27, "b": 18.811, "c": 13.322}, "sites": [["Ba", "4a", 0, 0.1172, 0], ["Ba", "4a", 0, 0.1325, 0.3679], ["Y", "4a", 0, 0.2107, 0.6639], ["In", "4a", 0, 0.4482, 0.2449], ["Se", "4a", 0, 0.05, 0.6314], ["Se", "4a", 0, 0.291, 0.0238], ["Se", "4a", 0, 0.3129, 0.3127], ["Se", "4a", 0, 0.3568, 0.6813], ["Se", "4a", 0, 0.4948, 0.9163]], "relaxed_in": "r²SCAN+rVV10", "starting_structure": "a measured one from the Crystallography Open Database"}, "values": {"band_gap_by_QSGW_with_the_vertex_in_eV": 2.75, "least_direct_gap_by_QSGW_with_the_vertex_in_eV": 2.75}, "notes_on_the_results": {"notes": ["Band gap by QSGW with the vertex: 2.75 eV, direct, at Γ.", "Between the two edge states HSE06 gives a gap of 2.04 eV, one step of GW from it gives 2.69, QSGW gives 2.96 and QSGW with the vertex gives 2.75.", "Spin–orbit coupling narrows r²SCAN's gap by 0.10 eV, which isn't included."], "on_the_method": {"uncertainty_of_the_calculation": {"band gap": "0.23 eV"}}}, "run_times": {"this_calculation": ["Our DFT code, G₀W₀@HSE06 quasiparticle energies with their ground state, 2 runs (18 atoms, 1,339 bands, 100 eV screening cutoff): 89 s (5 k-points) and 3.2 min (10 k-points) on 16 vCPUs (AMD EPYC).", "Our DFT code, G₀W₀@r²SCAN quasiparticle energies with their ground state, 2 runs (18 atoms, 3 k-points): 87 s (1,339 bands, 100 eV screening cutoff) and 2.4 min (1,439 bands, 105 eV screening cutoff) on 4 vCPUs (AMD EPYC).", "Our DFT code, G₀W₀@r²SCAN quasiparticle energies with their ground state (18 atoms, 3 k-points, 2,707 bands, 165 eV screening cutoff): 2.5 min on 16 vCPUs (AMD EPYC).", "Our DFT code, G₀W₀@r²SCAN quasiparticle energies with their ground state (18 atoms, 3 k-points, 5,225 bands, 260 eV screening cutoff): 4.3 min on 60 vCPUs (AMD EPYC).", "Our DFT code, r²SCAN+rVV10 single point with band energies (18 atoms, 20 k-points, bands at 3 k-points): 22 s on 4 vCPUs (AMD EPYC).", "Our DFT code, r²SCAN single point, 2 runs (18 atoms): 20 s (20 k-points) and 53 s (80 k-points) on 4 vCPUs (AMD EPYC).", "Our DFT code, r²SCAN single point with band energies (18 atoms, 20 k-points, bands at 48 k-points): 21 s on 16 vCPUs (AMD EPYC).", "Our DFT code, r²SCAN single point with band energies (18 atoms, 20 k-points, bands at 4 k-points): 43 s on 4 vCPUs (AMD EPYC).", "Our DFT code, r²SCAN+SOC single point with band energies (18 atoms, 20 k-points, with a search for the band edges over many further k-points): 62 s on 16 vCPUs (AMD EPYC)."]}}